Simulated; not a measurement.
{"formula": "CsLuMo2O8", "space_group": "P-3m1", "property": "refractive index and optical absorption", "method": {"name": "r²SCAN by independent particles, moved to HSE06's gap, without excitons, local fields, phonons or spin–orbit coupling", "program": "dft", "known_error": "In our tests on 54 crystals with direct gaps over 1.2 eV, it missed the refractive index measured below the gap by 3% on average, while Abbe numbers were about a quarter too high, and absorption near the edge was often only half the measured."}, "notes": ["r²SCAN puts lutetium's filled 4f level too high, so it may form the valence top here or mix into it, where a real crystal's doesn't.", "The onsets share the error of HSE06's gap. In our tests on 35 oxides of early transition metals to which it gave over 4 eV, HSE06's gap was always wider than the measured one, mostly an edge of absorption, by 1.0 eV on average.", "The remaining notes are on the crystal's structure and ground state.", "In a wide-gap oxide of Ti, V, Nb, Ta, Mo or W, the gap in r²SCAN is typically 0 to 15% below the measured edge of absorption, by our tests."], "caution": "The crystal's structure or ground state is in some doubt; see the notes after the results.", "structure": {"cell": {"a": 5.954, "c": 8.151}, "sites": [["Cs", "1a", 0, 0, 0], ["Lu", "1b", 0, 0, 0.5], ["Mo", "2d", "1/3", "2/3", 0.2686], ["O", "2d", "1/3", "2/3", 0.0574], ["O", "6i", 0.1696, 0.8304, 0.3379]], "relaxed_in": "r²SCAN", "starting_structure": "a calculated one from the Materials Project"}, "values": {"refractive_index_at_long_wavelengths": 1.78, "electronic_permittivity": 3.17, "refractive_index_at_589_nm": 1.82, "refractive_index_at_589_nm_by_polarisation": {"across c": 1.81, "along c": 1.84}, "birefringence_at_long_wavelengths": 0.031, "birefringence_at_589_nm": 0.032, "abbe_number": 31, "onset_of_direct_absorption_at_1_per_μm_eV": 5.64, "onset_above_band_gap_eV": 0.06, "onset_of_direct_absorption_at_10_per_μm_eV": 5.71, "direct_absorption_at_589_nm_per_μm": 0, "efficiency_of_an_ideal_solar_cell_0.5_μm_thick_by_direct_absorption_percent": 0.0}, "ground_state": {"method": "r²SCAN", "program": "dft", "energy_above_hull_meV_per_atom": 8, "magnetic_order": "none"}, "notes_on_the_results": {"notes": ["Every transition is moved up by 1.06 eV, which makes the least direct gap 5.58 eV, as in HSE06. That is also its band gap.", "The transition across r²SCAN's least direct gap, at Γ, is forbidden or nearly so: its Kane energy 2|p|²/m is under 0.01 eV. The first transition at that point whose mean Kane energy is 1 eV or more lies 0.08 eV higher.", "The polarisations' onsets lie close together: their spread, from where one reaches 1 per μm to where all do, is 0.01 eV.", "Up to 13 eV, the mean ε₂, smoothed by 0.1 eV, has peaks of 7.0 at 6.4 eV, 3.8 at 7.9 eV, 3.6 at 10.3 eV and 3.5 at 11.1 eV.", "The remaining notes are on the crystal's structure and ground state.", "The crystal lies 8 meV per atom above another structure of this formula, one built by analogy with a form of CsTmMo₂O₈, in space group P2/c."]}, "run_times": {"this_property": ["HSE06 single point with band energies (12 atoms, 36 k-points, bands at 3 k-points): 16 s on 16 vCPUs (AMD EPYC).", "r²SCAN single point with independent-particle optics (12 atoms, 100 k-points, 118 bands, k·p interpolation between the k-points): 81 s on 4 vCPUs (Intel Xeon).", "r²SCAN single point with independent-particle optics (12 atoms, 100 k-points, 1 k-point for the optics, 44 empty bands): 24 s on 4 vCPUs (Intel Xeon).", "Together these used 11 vCPU-minutes."]}}